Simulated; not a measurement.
{"step": "HCOOH* → CHOH* + O*", "covered_by": "dmbd*, 2 in the cell, or 1.2 a nm²", "abbreviations": {"dmbd": "2,3-dimethylbutadiene, C6H10"}, "face": "Ru(10-15)", "about": "Part of a network of reactions for the thermal atomic layer deposition of Ru on itself. The slab was cut from the crystal at rev-vdW-DF2's lattice (a = 2.711, c = 4.276 Å), and is 7.2 Å thick, with its lowest 50% of atoms held. It has narrow (0001) terraces, between steps of both close-packed sorts. In rev-vdW-DF2's tests of this slab with Cl, CO and an adatom, a finer k-mesh than the energies' moved an energy of adsorption by up to 0.01 eV (0.6%), a wider cell (where the site was the same) by 0.01 eV (0.6%), and more held layers by 0.13 eV (7.0%), where the percentages are of those energies' mean size.", "method": "Plane-wave PAW DFT in our DFT code. rev-vdW-DF2 made the structures and vibrations, from starts that learned potentials proposed, and r²SCAN+rVV10, optB88-vdW and RPBE are single points on those structures. optB88-vdW is close kin to rev-vdW-DF2, so their agreement shows little. RPBE has no dispersion, so it binds large fragments too weakly, to the slab and to each other. A star marks what is adsorbed. Energies are electronic, with no zero-point energy unless they say so. PET-MAD ran with D3 dispersion. The slab is Ru100, with its lowest 50 atoms held, in a cell of 1.69 nm² by 25 Å, with a dipole correction. Its k-mesh is 2×2 shifted for structures and 2×2 shifted for energies, which are extrapolated from a Gaussian smearing of 0.2 eV. Each energy had a search for lower electronic states. rev-vdW-DF2's also tested for a magnet, and the other methods have spin only where it found one. In a bond or a structure the slab's atoms are marked (s) and the layer's (l), and z is from the slab's highest atom under the layer alone. Atoms count as bonded within 1.22 times the sum of their covalent radii plus 0.1 Å, and hollows of different stacking aren't told apart. Wavenumbers are with the slab held still, so by the reduced mass the stretch of a bond to one of its atoms is too low, by up to about half where that atom is much the lighter. The layer is held still too, so the stretch of a heavy atom's bond to one of its light atoms can be several times too low. The layer's copies are spectators, and whatever the equation names is added to them. Every structure has that same count, which stay whole on the slab but are arranged anew, and its energy is taken against the layer alone, as its own search arranged it, which needn't be the lowest way. What is added can squeeze the spectators into the rest of a small cell, which can cost more than on a wide face at this coverage. Only a metal atom that is added, bare or in a complex, may bond to spectators, and not if one of its ligands is their like. Any other bond to one counts as another species, and so as another step. Whether such a layer would form, or last at a process's temperature, isn't tested here. Each reactant and product is at its lowest found, in a cell of its own with the whole layer.", "the_layer_alone_in_rev-vdW-DF2": {"copies_by_their_bonds": {"C to 1 Ru (×3); C to 2 Ru": 1, "C to 1 Ru (×2); C to 2 Ru (×2)": 1}}, "search": "The learned potential PET-MAD began 18 scans and 40 guesses with the bonds half made, tried tops in 64 further arrangements of the spectators, and refined the lowest. DFT tried 3 of its lowest paths, and a lower one may exist. Moves between sites, of the spectators too, are taken to be faster than the step.", "known_errors": ["Against 15 barriers of small molecules on Ru, Rh, Ir and NiAl, derived from measurements (three are those of functionals that match molecular beams, one of them RPBE), the mean absolute error was 0.41 eV (46% of the mean size) in rev-vdW-DF2, 0.50 (55%) in r²SCAN+rVV10, 0.35 (39%) in optB88-vdW and 0.16 (18%) in RPBE. On average rev-vdW-DF2 put the 7 from the gas 0.56 eV (77%) too low, the 5 splittings on the surface 0.29 eV (31%) too low and the 3 recombinations 0.28 eV (22%) too high. In rev-vdW-DF2, 29 differences between them of over 0.2 eV (0.87 on average) were 58% off, and 86% had the right sign. So rev-vdW-DF2 missed our pass mark (0.2 eV and 25%, with differences under 50% off and 85% right in sign). RPBE met it. Trends between faces are barely tested. No measured case had a halogen, a precursor or a large ligand, or was on Mo or a silicide.", "That check is of clean faces. Among spectators only two values were checked, water's binding among O on Ru and CO's barrier to burning among O on Rh (with 0.44 of a layer, against the measured 0.5), and the mean absolute error was 0.18 eV (20% of the mean size) in rev-vdW-DF2, 0.33 (37%) in r²SCAN+rVV10, 0.18 (21%) in optB88-vdW and 0.27 (30%) in RPBE. These are too few for a pass.", "A lower arrangement may exist. A fragment that is no step's reactant has seldom had such a start.", "Of 161 random states and tops on covered faces, a search twice as long from another seed found one lower by over 0.1 eV for 29 (18%), by 1.12 eV at most, and only a higher one for 25. It found one for 1 of the 2 that had none.", "In 14 random cases with no spin in the narrower cells, VASP's r²SCAN+rVV10 gave the saddles' heights over their two ends within 0.008 eV of this program's on average (1.0% of their mean size), and 0.04 eV at worst."], "outcome": "The top is a saddle that was converged on DFT's forces, with a negative curvature along its mode. DFT relaxations from its two sides gave the structures before and after it. Those could stop at 0.05 eV/Å, so either may be a shelf and no true minimum.", "top_above_the_reactants_eV": {"covered": {"rev-vdW-DF2": 0.75, "r²SCAN+rVV10": 0.86, "optB88-vdW": 0.72, "RPBE": 0.74, "range": "0.14 eV, 18% of their mean size (0.14 eV without RPBE)"}, "clean": {"rev-vdW-DF2": 0.75, "r²SCAN+rVV10": 0.86, "optB88-vdW": 0.74, "RPBE": 0.87}}, "top_above_the_free_molecule_eV": {"covered": {"rev-vdW-DF2": -0.57, "r²SCAN+rVV10": -0.74, "optB88-vdW": -0.61, "RPBE": 0.26, "range": "1.00 eV, 183% of their mean size (0.17 eV without RPBE)", "signs": "differ, but only by RPBE's"}, "clean": {"rev-vdW-DF2": -0.56, "r²SCAN+rVV10": -0.74, "optB88-vdW": -0.55, "RPBE": 0.35}}, "top_above_the_products_eV": {"covered": {"rev-vdW-DF2": 1.51, "r²SCAN+rVV10": 1.63, "optB88-vdW": 1.48, "RPBE": 1.5, "range": "0.15 eV, 10% of their mean size (0.15 eV without RPBE)"}, "clean": {"rev-vdW-DF2": 1.34, "r²SCAN+rVV10": 1.44, "optB88-vdW": 1.33, "RPBE": 1.44}}, "reaction_energy_eV": {"covered": {"rev-vdW-DF2": -0.76, "r²SCAN+rVV10": -0.77, "optB88-vdW": -0.76, "RPBE": -0.76, "range": "0.01 eV, 1% of their mean size (0.01 eV without RPBE)", "signs": "agree"}, "clean": {"rev-vdW-DF2": -0.59, "r²SCAN+rVV10": -0.57, "optB88-vdW": -0.59, "RPBE": -0.57}}, "rise_of_the_top_from_the_clean_face_eV": {"rev-vdW-DF2": -0.02, "r²SCAN+rVV10": 0.0, "optB88-vdW": -0.07, "RPBE": -0.08, "range": "0.08 eV, of values near zero (0.07 eV without RPBE)", "signs": "too near zero to tell"}, "rates": {"about": "By transition-state theory, at kT/h over the highest in free energy of the top and the two sides, with no tunnelling, diffusion or count of equivalent paths. Where two fragments meet, a constant is per site, and is to be multiplied by both coverages. The adsorbate's atoms vibrate harmonically on a rigid slab, with imaginary modes and those under 50 cm⁻¹ raised to that, which understates the entropy of what is loosely bound. They leave out the layer's own vibrations and the entropy of its arrangements.", "°C": [200, 300, 400], "forward": {"rev-vdW-DF2_zero_point_change_to_the_top_eV": -0.07, "rev-vdW-DF2_prefactor_over_the_top_at_300_°C_per_s": "7.1e+12", "log10_rate_constant_per_s": {"rev-vdW-DF2": [5.5, 6.8, 7.7], "r²SCAN+rVV10": [4.4, 5.9, 7.0], "optB88-vdW": [5.8, 7.1, 8.0], "RPBE": [5.6, 6.9, 7.8], "range": [1.4, 1.2, 1.0], "range_without_RPBE": [1.4, 1.2, 1.0]}}, "backward": {"rev-vdW-DF2_zero_point_change_to_the_top_eV": 0.0, "rev-vdW-DF2_prefactor_over_the_top_at_300_°C_per_s": "7.0e+12", "log10_rate_constant_per_s": {"rev-vdW-DF2": [-3.3, -0.5, 1.5], "r²SCAN+rVV10": [-4.5, -1.5, 0.7], "optB88-vdW": [-2.9, -0.2, 1.8], "RPBE": [-3.1, -0.3, 1.6], "range": [1.6, 1.3, 1.1], "range_without_RPBE": [1.6, 1.3, 1.1]}}, "from_the_gas": {"about": "Of an ideal gas that is trapped at every collision, and then either leaves or takes this step, on 15 sites a nm². It assumes a free way to where the path begins, which may be a ready hole in the layer, so the real chance may be orders of magnitude lower.", "collisions_per_site_and_s_at_10_Pa": [12000.0, 11000.0, 10000.0], "log10_chance_per_collision_if_the_way_in_is_free": {"rev-vdW-DF2": [0.0, 0.0, -0.2], "r²SCAN+rVV10": [0.0, 0.0, 0.0], "optB88-vdW": [0.0, 0.0, -0.1], "RPBE": [-6.8, -6.3, -5.9], "range": [6.8, 6.3, 5.9], "range_without_RPBE": [0.0, 0.0, 0.2]}}}, "in_rev-vdW-DF2": {"apart": {"HCOOH*": "O to 1 Ru (×2); C to 2 Ru", "CHOH*": "C to 2 Ru", "O*": "O to 2 Ru"}, "along_the_path": {"before": {"eV_against_the_top_on_the_structures_mesh": -0.61, "parting_O1–C2_Å": 1.35, "bonded": "O to 2 Ru; C to 1 Ru"}, "top": {"eV_against_the_top_on_the_structures_mesh": 0.0, "parting_O1–C2_Å": 1.9, "bonded": "O to 2 Ru; C to 1 Ru"}, "after": {"eV_against_the_top_on_the_structures_mesh": -0.93, "parting_O1–C2_Å": 2.9, "bonded": "O to 2 Ru; C to 2 Ru"}}, "at_the_top": {"bonds_to_the_slab_Å": {"O1–Ru(s)": [1.91, 2.12], "C2–Ru(s)": [2.01]}, "own_bonds_Å": {"C2–H3": 1.1, "C2–O4": 1.31, "O4–H5": 1.01}, "bader_charge_e": -0.7, "bader_charges_e": {"O1": -0.83, "C2": 0.63, "H3": 0.08, "O4": -1.11, "H5": 0.53}, "work_function_eV": {"the_layer_alone": 4.11, "with_it": 4.17}, "wavenumbers_cm-1": "333i 82 101 189 265 325 430 519 679 962 1174 1262 1349 2919 3008", "to_the_nearest_spectators_Å": ["O4–H(l) 2.66", "C2–H(l) 3.40"], "structure_Å": "O1 0.00 0.00 1.35; C2 -1.50 1.14 1.66; H3 -1.09 1.54 2.60; O4 -2.60 0.46 1.87; H5 -3.00 0.17 0.99; Ru(s) -0.56 1.45 -0.09; Ru(s) 0.74 -0.97 -0.12; H(l) -5.15 1.06 2.25; H(l) -1.94 4.49 2.05"}}, "notes": ["Some of the clean face's values are from a cell of another width."], "doubts": ["The barrier to getting through the layer from the gas has no estimate here, and may be what limits this step.", "Some of these results are doubtful; see the notes after them."], "notes_on_the_results": {"doubts": ["In rev-vdW-DF2 1 of 4 starts of HCOOH* didn't stay as they were. The lowest of those became COOH* + H*, 0.30 eV below the given state, which may be short-lived.", "In rev-vdW-DF2 1 of 5 starts of HCOOH* on the clean face didn't stay as they were. The lowest of those became COOH* + H*, 0.36 eV below the given state, which may be short-lived."]}, "run_times": ["a search for a fragment's layers with the learned potential PET-MAD (180 atoms): 2,942 s on 16 vCPUs (AMD EPYC).", "anneals by molecular dynamics, and relaxations with a learned potential, and not DFT (132 atoms): 115 s on one shared H100.", "relaxations with a learned potential, and not DFT (132 atoms): 2 s on one shared H100.", "rev-vdW-DF2 relaxation of a slab in our DFT code, 4 runs (132 atoms): 190 to 670 s each on 16 vCPUs (AMD EPYC, Intel Xeon).", "rev-vdW-DF2 single point on a slab in our DFT code, with a search for lower electronic states, 3 runs (132 to 137 atoms): 56 to 1,258 s each on 16 vCPUs (AMD EPYC, Intel Xeon).", "a search for a fragment's poses with the learned potential PET-MAD (105 atoms): 786 s on 16 vCPUs (AMD EPYC).", "a search for a step's saddles with the learned potential PET-MAD, 2 runs (105 to 137 atoms): 1,848 to 1,904 s each on 16 vCPUs (AMD EPYC, Intel Xeon).", "a search for a fragment's poses among spectators with the learned potential PET-MAD (137 atoms): 549 s on 16 vCPUs (AMD EPYC).", "rev-vdW-DF2 search for a saddle and its ends in our DFT code, with the learned potential PET-MAD choosing the steps (137 atoms): 2,591 s on 16 vCPUs (Intel Xeon).", "r²SCAN+rVV10 single point on a slab in our DFT code, with a search for lower electronic states, 2 runs (132 to 137 atoms): 345 to 1,078 s each on 16 vCPUs (AMD EPYC, Intel Xeon).", "optB88-vdW single point on a slab in our DFT code, with a search for lower electronic states, 2 runs (132 to 137 atoms): 97 to 142 s each on 16 vCPUs (AMD EPYC, Intel Xeon).", "RPBE single point on a slab in our DFT code, with a search for lower electronic states, 2 runs (132 to 137 atoms): 42 to 228 s each on 16 vCPUs (AMD EPYC, Intel Xeon).", "rev-vdW-DF2 force constants of an adsorbate by finite differences in our DFT code (137 atoms): 932 s on 16 vCPUs (AMD EPYC)."]}